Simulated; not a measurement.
{"formula": "Rb2PrPuO6", "space_group": "Fm-3m", "property": "magnetic ground state among collinear orders", "method": {"name": "r²SCAN", "program": "our DFT code", "known_error": "On compounds of Ce, Yb and the actinides in our tests, it told rightly whether a magnet has a net moment or is an antiferromagnet in 29 of 41, and gave moments to 30 of 43 that have no magnetic order."}, "notes": ["The moments are spins alone, and a site's is that within a sphere whose radius is about 0.4 of its atom's shortest bond.", "The values with spin–orbit coupling rest on a further run, with no atom moved and the spins started along c. All the others leave it out. That run, and the one without it on the same k-points, are VASP's in r²SCAN, since our DFT code can't add it with our PAW files that hold 4f electrons in the core. VASP's hold them there too. A small change in an actinide's spin doesn't show that the coupling matters little.", "Pr is calculated as trivalent, with its 4f electrons held in the core, so their moment and levels are left out. Its PAW file is pslibrary's, regenerated with an added f projector that was set by agreement with VASP.", "A partly filled 5f shell has several states in r²SCAN, and a calculation can end in one that is up to 0.1 eV per atom above the lowest, with another gap and another ranking of the magnetic orders.", "The moments on plutonium are the spins alone, without the orbital moment, which opposes the spin and is usually as large or larger. The real moments on plutonium, and their order, may be quite different, or they may vanish.", "r²SCAN puts the filled 5f levels of plutonium too high and the empty ones too low, so the real gap may be much wider than r²SCAN's, as it was by 1.5 to 2 eV in our tests of three dioxides.", "With spin–orbit coupling a gap in r²SCAN is usually too narrow, so it needn't be nearer the real one than the gap without.", "The ground state's values with spin–orbit coupling are our DFT code's without it, plus the changes that VASP finds in r²SCAN, since our DFT code can't add it with our PAW files that hold 4f electrons in the core."], "caution": "Some of these results are doubtful; see the notes after them.", "structure": {"cell": {"a": 8.784}, "sites": [["Rb", "8c", 0.25, 0.25, 0.25], ["Pr", "4a", 0, 0, 0], ["Pu", "4b", 0.5, 0.5, 0.5], ["O", "24e", 0.2714, 0, 0]], "relaxed_in": "r²SCAN", "starting_structure": "a calculated one from the Alexandria database"}, "values": {"magnetic_order_without_4f_moments": "antiferromagnetic", "kind_of_order_is_decided_in_this_method": true, "net_moment_without_4f_moments_μB_per_formula_unit": 0.0, "site_moments_without_4f_moments_μB": {"Pu": [1.19, -1.19], "O": [0.06, -0.06]}, "with_spin_orbit": {"sizes_of_spin_moments_without_4f_moments_μB": {"Pu": 1.12}}, "without_it_on_the_same_k_points": {"sizes_of_spin_moments_without_4f_moments_μB": {"Pu": 1.17}}, "list_of_orders": [{"order": "the ground state's order (spins opposed in half of the Pu–Pu pairs at 6.21 Å)", "energy_meV_per_magnetic_atom": -3.7}, {"order": "parallel spins", "energy_meV_per_magnetic_atom": 0}, {"order": "spins opposed in 2/3 of the Pu–Pu pairs at 6.21 Å", "energy_meV_per_magnetic_atom": 0.1}, {"order": "no moments", "energy_meV_per_magnetic_atom": 703}]}, "ground_state": {"method": "r²SCAN", "program": "our DFT code", "energy_above_hull_meV_per_atom": 0}, "notes_on_the_results": {"notes": ["By their coarse meshes of k-points, the list's energies can be several meV off.", "Pr's filled 4f level can really lie above the anions' bands, and narrow the gap greatly. Pr is really tetravalent in oxides such as PrO₂, but is held trivalent here. By this crystal's formula, its anions need more than three electrons from each Pr, so it may really hold Pr⁴⁺, with another gap, a smaller volume and a lower energy.", "Spins are opposed in half of the Pu–Pu pairs at 6.21 Å and in all at 8.78 Å. The spins form alternating (111) layers, 5.1 Å apart. With its spins parallel, the net moment is 1.00 μB per formula unit, which counts the spin outside the spheres too.", "This is the lowest state found from four collinear starts. The list's distances and energies, per Pu, are from rougher runs with fewer k-points, on the structure relaxed from parallel spins. With the full k-points, and relaxed only where that promised a gain, this state lies 3.7 meV per Pu below parallel spins. Relaxing this order promised next to no gain, so its structure is the one to which the parallel start relaxed. In the list, the state at +703 is a metal.", "The ground state's band edges weren't searched for again with spin–orbit coupling, so its gap with that may be too wide."]}}